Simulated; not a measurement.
{"formula": "La3CuSiS7", "space_group": "P6_3", "property": "point defect", "of": {"defect": "Si on Cu's site"}, "method": {"name": "HSE06 supercell at one k-point, with the atoms held where r²SCAN left them after a search in PBEsol, and corrected for its size", "program": "VASP 6.6.1, with our DFT code for the band gap and the permittivities, and pydefect 0.10.1 for the correction", "known_error": "This sort of defect wasn't checked systematically, but donors' levels deeper than 0.1 eV were 0.3 eV from measured ones on average, and anion vacancies' 0.5 eV."}, "notes": ["Charges from +3 to −1 were calculated, in a supercell of 48 atoms whose images lie 10.4 Å apart. There, at one mean-value k-point, away from Γ, VASP relaxed 18 defect structures with PBEsol, and then, with r²SCAN, the best at each charge that the defect held. A relaxation stops, often at its first step in the second functional, once it is predicted to gain under 4 meV more in the first or 8 meV in the second, and that gain is counted. One that runs out of steps may have up to 50 meV left. The size correction (after Kumagai and Oba) uses a static permittivity of 14.1 to 15.8 by axis.", "Only the nearest neighbours are listed, so longer bonds may be left out.", "The remaining notes are on the crystal's structure and ground state.", "r²SCAN puts Cu's and Ag's filled d levels too high, so such a compound's gap is typically 0.6 to 1.1 eV too narrow, and can close."], "caution": "Some of these results are doubtful; see the notes after them.", "values": {"host_band_gap_eV": 2.67, "stable_charges": null, "transition_levels": [{"charges": "+3/+2", "above_valence_band_eV": 0.9, "below_conduction_band_eV": 1.77}, {"charges": "+2/+1", "above_valence_band_eV": 1.55, "below_conduction_band_eV": 1.12}, {"charges": "+1/-1", "above_valence_band_eV": null, "below_conduction_band_eV": null}]}, "structure": {"cell": {"a": 10.358, "c": 5.851}, "sites": [["La", "6c", 0.1233, 0.3568, 0], ["Cu", "2a", 0, 0, 0.0223], ["Si", "2b", "1/3", "2/3", 0.4138], ["S", "2b", "1/3", "2/3", 0.7732], ["S", "6c", 0.0843, 0.2466, 0.5135], ["S", "6c", 0.1161, 0.5899, 0.2752]], "relaxed_in": "r²SCAN", "starting_structure": "a calculated one from the Materials Project"}, "ground_state": {"method": "r²SCAN", "program": "our DFT code", "energy_above_hull_meV_per_atom": 0, "magnetic_order": "none"}, "notes_on_the_results": {"notes": ["VASP then ran HSE06 on five of the defect's structures and on the perfect cell, with the atoms held. Those are the states that were stable in r²SCAN or might become so, and the hybrid hasn't tested any other charge. The valence-band top is the perfect cell's highest level, moved by r²SCAN's step from its k-point to the true top, and the gap of 2.7 eV is HSE06's by our DFT code.", "As the Fermi level rises through the gap, the defect's charge seems to go from +3 to +2, then +1, then −1. (+3/+2) lies 0.90 eV above the valence-band top and 1.77 eV below the conduction-band bottom. (+2/+1) lies 1.55 eV above the valence-band top and 1.12 eV below the conduction-band bottom. (+1/−1) isn't settled: at a charge of 0, its electron might trap itself in so polar a crystal, and no distortion that would trap it was calculated. Whatever that state's energy, the charges +1 and −1 cross 2.52 eV above the valence-band top and 0.15 eV below the conduction-band bottom, so the donor level is at least that deep. The charge of −1 may not be stable at all, since the state at a charge of 0 may lie lower.", "Counting from the valence-band top, the study from r²SCAN's energies, in the same gap, has (+3/+2) at 0.96 eV; (+2/+1) at 1.60 eV; (+1/−1) unsettled at 2.45 eV.", "At a charge of +3, it has 3 S at 2.14 Å and 1 Cu at 2.32 Å, where Cu had 3 S at 2.25 Å, and lies 0.8 Å off the site. At a charge of +2, with one unpaired electron and 60% of the atoms' spin on one Cu and one Si, it has 3 S at 2.19 Å and 1 Cu at 2.30 Å, where Cu had 3 S at 2.25 Å, and lies 0.7 Å off the site. At a charge of +1, it has 1 Cu at 2.27 Å and 3 S at 2.27 Å, where Cu had 3 S at 2.25 Å, and lies 0.7 Å off the site. At a charge of −1, it has 2 S at 2.28 Å and 2 Cu at 2.36 Å, where Cu had 3 S at 2.25 Å (of which 1 S is now 3.13 Å away).", "Much of the conduction-band bottom lies on La, whose 4f levels r²SCAN misplaces, so the defect's levels are less sure than usual.", "These further numbers aren't settled. By HSE06's own states, at +3, +2, +1, 0 and −1, (+1/0) lies 0.02 eV inside the conduction band. The energy of so spread an electron depends on the cell. At its one k-point, the perfect crystal's lowest empty level lies 0.34 eV above the conduction-band bottom, and the electron gains up to 0.12 eV by exchange with itself.", "HSE06 often makes so wide a gap too narrow, by a few tenths of an eV or, in the widest, by over 2 eV, so levels may lie further from one edge or both than is given, and one just inside the true gap may be missed."]}, "run_times": {"this_property": ["Our DFT code, r²SCAN single point (24 atoms, 36 k-points): 25 s on 4 vCPUs (AMD EPYC).", "Our DFT code, HSE06 single point with band energies (24 atoms, 36 k-points, bands at 2 k-points): 3.6 min on 32 vCPUs (AMD EPYC).", "Our DFT code, r²SCAN single point with band energies (24 atoms, 45 k-points, bands at 4 k-points): 33 s on 4 vCPUs (AMD EPYC).", "Our DFT code, r²SCAN DFPT Γ-point phonons, permittivity and Born charges with their ground state (24 atoms, 45 k-points, further k-points of its own for the field's response): 2.7 min on 16 vCPUs (AMD EPYC).", "pydefect, finite-size charge corrections, 23 runs: 2 to 3 s each on 4 vCPUs (AMD EPYC), summing to 47 s.", "Its runs, timed or not, include those on the perfect crystal, and the semilocal search for the defect's structures."]}}